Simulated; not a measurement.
{"formula": "PrNi3", "space_group": "R-3m", "property": "orbital make-up of the electronic states", "method": {"name": "r²SCAN, with Löwdin's projections of the states", "program": "our DFT code", "known_error": "In our tests on 61 crystals, our DFT code and VASP agreed within 0.05 eV on a centre and 1 point on a share nine times in ten, but another choice of orbitals often changes a share by 10 to 60% of itself, and typically moves a centre by 0.1 eV, or by 0.3 for an early metal's d and 0.7 for a metal's p."}, "notes": ["Our DFT code projects the states on free atoms' orbitals, made orthogonal by Löwdin's method, and our own script averages over energy, so counts and shares are approximate.", "A shell's centre is the mean energy of the middle 80% of its filled states, over all its element's atoms, and its marks are the means around their 10% and 90% points. Its count includes its share of the bonds, so a formally empty shell has one too.", "Energies are from the Fermi level, and states are counted down to −12 eV, or −17 for Pr 5d. A shell may have gaps between its marks, so its centre is a mean and needn't be a level. Weight in a distant band can pull a mark far out, and the centre too.", "Densities of states are of both spins, and are converged to about 5%, except beside narrow peaks and in dips. Those at the Fermi level are averaged over about 0.1 eV, so beside a steep edge they take in its tail.", "The rest of the states lies in shells that aren't named, such as most elements' outer s, or in no orbital, as between the atoms. Most metals' empty p shells aren't projected on, so their neighbours' counts and shares take in part of that weight.", "The d shell of Pr is wide enough to take in part of the neighbours' states, so its weight in the filled states and at the Fermi level can be too high.", "The remaining notes are on the crystal's structure and ground state.", "Pr is calculated as trivalent, with its 4f electrons held in the core, so their moment and levels are left out. Its PAW file is pslibrary's, regenerated with an added f projector that was set by agreement with VASP."], "caution": "The crystal's structure or ground state is in some doubt; see the notes after the results.", "values": {"filled_shells": {"Pr 5d": {"electrons_per_atom": 2.6, "centre_eV": -2.72, "lower_mark_eV": -4.8, "upper_mark_eV": -0.8}, "Ni 3d": {"electrons_per_atom": 8.8, "centre_eV": -1.9, "lower_mark_eV": -3.3, "upper_mark_eV": -0.7}}, "states_at_the_fermi_level_per_eV_per_atom": 0.75, "mean_states_per_eV_per_atom_in_ranges_from_the_fermi_level": {"−1.5 to 0 eV": 1.87, "−0.3 to 0 eV": 0.67, "0 to 0.3 eV": 0.82, "0 to 1.5 eV": 0.72}, "shares_at_the_fermi_level_percent": {"Ni 3d": 71, "Pr 5d": 14, "the rest": 15}, "states_at_the_fermi_level_per_eV_per_atom_of_its_element": {"Pr 5d": 0.42, "Ni 3d": 0.71}}, "structure": {"cell": {"a": 5.025, "c": 24.666}, "sites": [["Pr", "3a", 0, 0, 0], ["Pr", "6c", 0, 0, 0.1385], ["Ni", "3b", 0, 0, 0.5], ["Ni", "6c", 0, 0, 0.3328], ["Ni", "18h", 0.1661, 0.8339, 0.413]], "relaxed_in": "r²SCAN", "starting_structure": "a calculated one from the Materials Project"}, "ground_state": {"method": "r²SCAN", "program": "our DFT code", "energy_above_hull_meV_per_atom": 6, "magnetic_order_without_4f_moments": "ferromagnetic", "kind_of_order_is_decided_in_this_method": false}, "notes_on_the_results": {"notes": ["Within 1.5 eV of the Fermi level the density of states, per eV and atom and averaged over about 0.1 eV, is highest (3.21) at −1.10 eV. Within 1.5 eV of the Fermi level it is lowest (0.46) at +0.45 eV.", "The remaining notes are on the crystal's structure and ground state.", "The magnetic order is undecided, since the lowest states are too close to rank with confidence. DFT often gives a metal weak moments, outside its 4f shells, that the real one lacks, so this one's may not be real."]}, "run_times": {"this_property": ["Our DFT code, r²SCAN single point with density of states (12 atoms, 8×8×8 k-mesh, 15×15×15 k-mesh for the density of states, spin-polarised): 71 s on 16 vCPUs (AMD EPYC)."]}}